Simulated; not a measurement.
{"formula": "Sc4Ti3O12", "space_group": "P-1", "property": "dielectric response", "method": {"name": "r²SCAN perturbation theory, at 0 K", "program": "dft", "known_error": "In our tests against measurements, in r²SCAN, electronic permittivities over 5, in transition metals' compounds, were typically 16% too high (12 crystals), and static ones from 20 to 40 were 16% off (20, mostly measured at room temperature)."}, "notes": ["The indices and the reflectance, at normal incidence, hold well below the gap and above the vibrations, and the polarisability is by Clausius and Mossotti's relation. A single permittivity is a mean over directions, and the single index and the reflectance follow from the mean electronic permittivity. The principal indices are listed lowest first, and the birefringence is their spread.", "Tensors have x along a and y in the plane of a and b, and a Born tensor is that of the atom at its site's listed position, with a row for each direction of the field. An element's sites are numbered in the structure's order.", "The listed frequencies are harmonic, at Γ and transverse, with each degenerate set given once. Stability away from Γ wasn't calculated.", "The remaining notes are on the crystal's structure and ground state.", "In a wide-gap oxide of Ti, V, Nb, Ta, Mo or W, the gap in r²SCAN is typically 0 to 15% below the measured edge of absorption, by our tests."], "caution": "Some of these results are doubtful; see the notes after them.", "structure": {"cell": {"a": 5.874, "b": 6.027, "c": 12.067, "alpha": 99.55, "beta": 99.97, "gamma": 98.63}, "sites": [["Sc", "2i", 0.1133, 0.1363, 0.407], ["Sc", "2i", 0.1988, 0.3867, 0.683], ["Sc", "2i", 0.198, 0.3831, 0.1837], ["Sc", "2i", 0.3672, 0.6934, 0.9474], ["Ti", "2i", 0.1043, 0.1551, 0.9134], ["Ti", "2i", 0.3445, 0.6606, 0.4441], ["Ti", "2i", 0.492, 0.9877, 0.7395], ["O", "2i", 0.0694, 0.8259, 0.9634], ["O", "2i", 0.0828, 0.4086, 0.8403], ["O", "2i", 0.0824, 0.4205, 0.3406], ["O", "2i", 0.096, 0.8165, 0.4595], ["O", "2i", 0.1727, 0.0262, 0.2018], ["O", "2i", 0.1929, 0.0469, 0.6945], ["O", "2i", 0.3149, 0.4255, 0.0393], ["O", "2i", 0.3227, 0.4254, 0.5363], ["O", "2i", 0.4122, 0.0883, 0.9048], ["O", "2i", 0.4119, 0.6924, 0.2939], ["O", "2i", 0.4292, 0.6889, 0.7777], ["O", "2i", 0.4713, 0.1255, 0.4103]], "relaxed_in": "r²SCAN", "starting_structure": "a calculated one from the Materials Project"}, "values": {"static_permittivity": 30.5, "electronic_permittivity": 5.32, "ionic_permittivity": 25.2, "refractive_index": 2.31, "principal_refractive_indices": [2.263, 2.318, 2.341], "birefringence": 0.077, "reflectance_below_the_gap": 0.156, "electronic_polarisability_Å3_per_formula_unit": 28.7, "static_permittivity_tensor": [[30.1, 1.0, -1.1], [1.0, 28.7, -2.5], [-1.1, -2.5, 32.9]], "electronic_permittivity_tensor": [[5.43, -0.05, 0.03], [-0.05, 5.23, -0.14], [0.03, -0.14, 5.32]], "born_charges_e": [{"site": "Sc1", "mean": 4.04, "tensor": [[4.35, 0.46, 0.29], [0.27, 4.46, 0], [-0.08, 0.06, 3.32]]}, {"site": "Sc2", "mean": 4.01, "tensor": [[4.08, -0.26, -0.1], [0.38, 3.91, -0.26], [-0.53, -0.03, 4.05]]}, {"site": "Sc3", "mean": 3.92, "tensor": [[3.44, -0.27, -0.19], [-0.52, 3.61, 0.36], [-0.11, 0.24, 4.69]]}, {"site": "Sc4", "mean": 3.99, "tensor": [[4.38, -0.31, 0.45], [0.17, 3.97, -0.26], [0.15, -0.01, 3.63]]}, {"site": "Ti1", "mean": 5.22, "tensor": [[5.28, 0.98, 0.14], [0.54, 5.21, -0.29], [-0.07, -0.24, 5.16]]}, {"site": "Ti2", "mean": 5.11, "tensor": [[5.04, -0.56, 0.25], [-0.42, 4.9, -0.35], [0.84, 0.08, 5.38]]}, {"site": "Ti3", "mean": 5.88, "tensor": [[6.35, -0.58, -0.59], [-0.78, 5.59, -0.35], [-0.01, -1.22, 5.7]]}, {"site": "O1", "mean": -2.66, "tensor": [[-3.0, 0.11, 0.62], [-0.02, -2.39, 0.07], [0.74, 0.27, -2.6]]}, {"site": "O2", "mean": -2.71, "tensor": [[-2.02, 0.24, 0.06], [0.2, -3.44, 0.85], [-0.01, 0.67, -2.66]]}, {"site": "O3", "mean": -2.6, "tensor": [[-2.32, 0.16, -0.17], [0.11, -2.89, 0.08], [-0.26, -0.2, -2.61]]}, {"site": "O4", "mean": -2.67, "tensor": [[-3.55, 0.89, 0.2], [0.69, -2.62, -0.02], [0.12, 0.05, -1.83]]}, {"site": "O5", "mean": -2.8, "tensor": [[-3.48, -0.31, -1.13], [-0.24, -2.29, -0.38], [-1.42, -0.21, -2.63]]}, {"site": "O6", "mean": -2.79, "tensor": [[-3.92, 0.43, -0.91], [0.31, -2.55, -0.02], [-0.72, 0.09, -1.89]]}, {"site": "O7", "mean": -2.61, "tensor": [[-2.46, -0.36, -0.06], [-0.24, -2.43, 0.28], [0.16, 0.11, -2.96]]}, {"site": "O8", "mean": -2.62, "tensor": [[-2.51, -0.05, 0], [0.05, -2.74, 0.87], [0.16, 0.63, -2.61]]}, {"site": "O9", "mean": -2.62, "tensor": [[-3.31, 0.22, 0.19], [0.3, -1.8, -0.44], [0.46, -0.27, -2.75]]}, {"site": "O10", "mean": -2.66, "tensor": [[-1.92, -0.52, 0.5], [-0.4, -3.14, 0.5], [0.33, 0.33, -2.9]]}, {"site": "O11", "mean": -2.7, "tensor": [[-2.02, -0.27, 0.1], [-0.4, -3.56, 0.3], [0.06, 0.43, -2.51]]}, {"site": "O12", "mean": -2.73, "tensor": [[-2.41, 0, 0.36], [0.02, -1.8, -0.95], [0.2, -0.77, -3.98]]}], "infrared_active_frequencies_cm-1": [103, 125, 134, 147, 166, 171, 190, 201, 211, 214, 231, 236, 243, 262, 267, 272, 284, 303, 308, 328, 331, 339, 345, 353, 363, 365, 375, 386, 394, 396, 411, 420, 431, 437, 441, 456, 457, 466, 469, 487, 500, 517, 542, 548, 550, 576, 600, 608, 628, 650, 669, 683, 714, 781], "permittivity_that_each_adds": [1.05, 0.39, 0.37, 1.51, 0.38, 1.37, 0.14, 0.67, 0.91, 1.35, 0.09, 1.53, 0.69, 1.11, 1.6, 1.33, 1.26, 1.69, 0.27, 0.83, 0.06, 0.1, 0.05, 0.82, 0.09, 1.03, 0.45, 0.09, 0.1, 0.53, 0.11, 0.34, 0.72, 0.02, 0.08, 0.3, 0.57, 0.28, 0.33, 0.07, 0.02, 0.09, 0.07, 0.07, 0.01, 0.02, 0.04, 0.02, 0.05, 0.03, 0.05, 0.04, 0.01, 0.02], "other_optical_frequencies_cm-1": [111, 123, 143, 150, 165, 170, 174, 191, 201, 203, 209, 236, 240, 248, 255, 264, 267, 277, 279, 296, 303, 315, 326, 332, 335, 356, 363, 368, 373, 383, 389, 403, 404, 421, 427, 436, 447, 453, 467, 478, 492, 513, 516, 525, 534, 538, 549, 559, 567, 579, 593, 630, 689, 702, 717, 749, 776], "highest_polar_longitudinal_frequency_cm-1": 809}, "ground_state": {"method": "r²SCAN", "program": "dft", "energy_above_hull_meV_per_atom": 11, "magnetic_order": "none"}, "notes_on_the_results": {"notes": ["The k-mesh may be coarse for the vibrations. It wasn't refined further, since a small error in their forces would change the static permittivity by under 4%.", "Of the 25.2 that the ions add to the mean permittivity, 1.69 comes from the vibration at 303 cm⁻¹ (kinetic energy 64% O, 20% Sc and 17% Ti). The lowest vibration that adds 0.1 or more is at 103 cm⁻¹ (38% Sc, 35% O and 27% Ti), and adds 1.05. The polar vibrations' mean frequency, weighted by what each adds and taken over inverse squares, is 219 cm⁻¹.", "The lowest optical vibration's kinetic energy is 38% Sc, 35% O and 27% Ti, and the highest one's 89% O.", "The structure's symmetry forbids piezoelectricity."]}, "run_times": {"this_property": ["r²SCAN DFPT Γ-point phonons, permittivity and Born charges with their ground state (38 atoms, 24 k-points, further k-points of its own for the field's response): 7 s on one H100 GPU."]}}